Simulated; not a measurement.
{"material": "amorphous Sb₁₉As₉Te₆₅Se₇", "nominal_atomic_percent": {"As": 9.0, "Sb": 19.0, "Se": 7.0, "Te": 65.0}, "how_its_cells_were_made": "A learned potential (a NEP) cooled 6 melts of about 100 atoms (starting temperature 1200 K) at 0.7 to 2.1 K/ps, under 0.3 GPa, and another, PET-MAD, annealed them. VASP, in r²SCAN+rVV10 without spin, then relaxed each glass's atoms and volume at 0 K. The melts were cooled under a load, which was chosen to bring six trial glasses near their measured densities. So fast a quench leaves more disorder than a real glass has, and the composition may really crystallise or unmix.", "cell": "Number 2 of 6. One cell's values scatter about the glass's.", "atoms_in_the_cell": {"As": 9, "Sb": 19, "Se": 7, "Te": 65}, "structure": {"method": "A learned potential's quench, last relaxed in r²SCAN+rVV10 by our DFT code.", "cubic_cell_side_angstrom": 15.093, "positions_angstrom": {"As": [[8.26, 2.91, 2.8], [6.17, 15.04, 10.75], [6.61, 10.93, 11.79], [6.2, 1.49, 12.67], [0.72, 7.5, 3.1], [1.81, 7.02, 10.01], [11.41, 3.42, 8.55], [7.9, 12.56, 13.16], [11.93, 1.65, 10.28]], "Sb": [[2.92, 14.49, 0.75], [5.72, 9.39, 2.97], [8.34, 6.53, 4.73], [3.67, 12.55, 12.12], [14.86, 0.29, 12.97], [4.49, 0.69, 4.41], [3.31, 3.69, 10.64], [0.08, 5.49, 12.97], [13.78, 8.85, 4.34], [10.89, 6.28, 11.71], [10.65, 0.7, 5.83], [0.66, 13.13, 9.41], [11.9, 13.31, 2.76], [12.54, 6.46, 0.63], [8.88, 1.4, 13.4], [9.64, 10.26, 3.42], [6.07, 6.28, 8.59], [3.41, 9.07, 9.24], [2.11, 1.87, 7.29]], "Se": [[2.73, 5.34, 8.54], [8.1, 8.51, 2.19], [6.85, 4.81, 3.1], [12.26, 2.71, 6.41], [5.54, 8.17, 10.41], [2.94, 14.73, 6.29], [8.58, 6.79, 8.76]], "Te": [[3.61, 8.81, 14.25], [9.76, 13.25, 0.91], [14.91, 7.75, 14.71], [4.27, 7.31, 1.38], [6.59, 1.68, 8.82], [3.25, 2.52, 13.72], [4.98, 3.68, 0.48], [9.1, 3.85, 15.06], [7.23, 11.76, 4.67], [12.11, 7.03, 7.44], [14.1, 12.69, 1.11], [8.26, 14.19, 3.01], [9.0, 13.01, 6.9], [12.41, 4.57, 13.45], [13.95, 13.14, 11.56], [2.47, 2.3, 3.05], [5.65, 11.53, 1.07], [4.58, 3.31, 6.33], [12.37, 0.99, 3.05], [2.1, 9.71, 2.56], [6.17, 3.87, 10.79], [13.22, 10.77, 8.54], [3.88, 5.47, 4.64], [9.98, 9.0, 5.9], [10.79, 11.45, 11.52], [12.33, 11.95, 6.22], [6.95, 10.11, 7.19], [8.63, 14.04, 11.12], [12.1, 0.01, 13.74], [13.98, 4.58, 2.2], [12.07, 2.06, 0.49], [13.04, 8.05, 11.13], [1.84, 11.08, 6.45], [14.44, 0.35, 8.22], [14.47, 2.41, 11.07], [5.42, 7.95, 6.14], [0.51, 2.43, 5.02], [9.79, 2.96, 11.25], [10.44, 14.93, 8.51], [8.52, 4.76, 7.04], [8.07, 1.99, 5.49], [13.37, 5.1, 9.03], [12.43, 9.8, 13.17], [10.58, 5.34, 3.37], [0.45, 15.07, 1.89], [0.91, 3.69, 15.02], [5.13, 12.0, 8.29], [14.01, 14.2, 5.75], [1.92, 12.39, 14.33], [12.26, 9.41, 2.05], [6.4, 1.37, 1.6], [7.61, 5.91, 13.95], [1.91, 10.36, 11.28], [9.76, 7.75, 13.86], [2.56, 14.8, 10.76], [3.1, 6.07, 12.17], [0.48, 11.48, 3.97], [8.71, 9.87, 10.62], [4.01, 13.06, 2.99], [12.89, 5.94, 4.86], [0.21, 9.14, 7.5], [1.48, 6.65, 5.52], [5.89, 14.12, 14.0], [6.35, 9.37, 13.96], [6.49, 14.25, 7.05]]}}, "density": {"method": "The volume that VASP's r²SCAN+rVV10 gave after the learned potential's quench.", "known_error": "It was about 4% under the measured density in 32 chalcogenide glasses and films.", "g_per_cm3": 5.72}, "thermal_conductivity": {"method": "Calculated by the harmonic theory of Allen and Feldman, in r²SCAN+rVV10 without spin, by our plane-wave PAW DFT code. That relaxed the cell's atoms again at its volume, to 0.003 eV/Å, and found its force constants by perturbation theory, at 300 eV and Γ. They were interpolated to 4×4×4 wavevectors, with the long-ranged forces of the Born charges. A mode's diffusivity sums its couplings to the others by the heat flux, and we gave that sum's delta function a Gaussian's standard deviation of 0.26 meV, which is four spacings of the lower half of the modes. The modes have Bose–Einstein statistics, and the structure is frozen at every temperature. Anharmonicity, the long free paths of sound waves, any electrons' heat and a film's interfaces are left out.", "known_error": "It usually reads low, and it failed its check on changes. For about 35 chalcogenide glasses and films at room temperature, it gave a median of about 0.75 of the measured value, and 0.6 to 1.15 for eight in ten. Most bulk selenides read about 0.7, as did Ge₂Sb₂Te₅, the best-measured film, while one laboratory's films and two Te-rich glasses mostly read high. It followed the changes among bulk Ge–Ga–Se glasses, but among like tellurides it did worse than assuming none. Other temperatures are unchecked, and many such glasses soften or crystallise below 600 K.", "at_300_k_w_per_m_k": 0.153, "along_x_y_and_z_at_300_k_w_per_m_k": [0.14, 0.168, 0.151], "by_temperature_w_per_m_k": {"100 K": 0.144, "150 K": 0.149, "200 K": 0.151, "250 K": 0.152, "300 K": 0.153, "400 K": 0.153, "500 K": 0.154, "600 K": 0.154}}, "dielectric_response": {"method": "Perturbation theory in r²SCAN+rVV10 by our DFT code, on one shifted k-point, with the ions' part from the harmonic modes at Γ. One soft mode can dominate that part in a cell.", "known_error": "These weren't checked against measurements, and defect levels in a quenched cell's gap can inflate them. In 99 chalcogenide cells the electronic constant was a median 6% above that of a method in VASP, and the static one 9%. In this cell, the program warned that the k-points may be too few for this response.", "electronic_dielectric_constant": 20.3, "static_dielectric_constant": 52.0, "mean_born_charges_e": {"As": 1.5, "Sb": 3.24, "Se": -2.46, "Te": -0.89}}, "notes_on_the_results": {"remarks": ["1 of the 6 melts showed Bragg peaks at first, and ended amorphous only when cooled again, faster."]}, "run_times": ["r²SCAN+rVV10 relaxation, perturbation theory with a field and Allen–Feldman sums in our DFT code (100 atoms): 3,293 s on 16 vCPUs (AMD EPYC)."]}